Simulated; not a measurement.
{"formula": "K4AgNp3O12", "space_group": "Im-3m", "property": "Bader charges", "method": {"name": "r²SCAN+U (U = 1 eV on Np), with Bader's analysis of the density", "program": "our DFT code", "known_error": "In our tests on over 100 crystals, our DFT code's and VASP's mean charges of an element differed by 0.01 e in the median, and by about 0.3 e at most, in perchlorates, where our DFT code's match a calculation with all the electrons."}, "notes": ["Sites are numbered by element in the order of the structure's list, and are given only where an element's atoms differ by 0.05 e or more.", "A Bader charge is not an oxidation state: in a salt it's usually smaller, and in an alloy it also counts how the atoms share the space.", "Our own script averages the atoms' charges, and gives any maximum of the density on a bond between two like atoms of a non-metal or metalloid to those atoms.", "Electrons between the atoms, as in an electride, count as an atom's unless the density has a maximum there.", "The values leave out spin–orbit coupling.", "The remaining notes are on the crystal's structure and ground state.", "The ground state's moments on neptunium are the spins alone, without the orbital moments that spin–orbit coupling brings. The real moments on neptunium, and their order, may be quite different, or they may vanish.", "r²SCAN+U can choose the wrong magnetic order, or give one to a crystal that really has none."], "caution": "The crystal's structure or ground state is in some doubt; see the notes after the results.", "values": {"mean_charges_e": {"K": 0.87, "Ag": 0.98, "Np": 2.82, "O": -1.08}, "charges_of_unlike_sites_e": {"O1": -1.14, "O2": -1.01}, "mean_basin_volumes_Å3": {"K": 18.4, "Ag": 16.4, "Np": 13.8, "O": 14.8}}, "structure": {"cell": {"a": 8.516}, "sites": [["K", "8c", 0.25, 0.25, 0.25], ["Ag", "2a", 0, 0, 0], ["Np", "6b", 0, 0.5, 0.5], ["O", "12d", 0.25, 0, 0.5], ["O", "12e", 0.275, 0, 0]], "relaxed_in": "r²SCAN+U (U = 1 eV on Np)", "starting_structure": "a calculated one from the Alexandria database"}, "ground_state": {"method": "r²SCAN+U", "program": "our DFT code", "energy_above_hull_meV_per_atom": 15, "magnetic_order": "antiferromagnetic"}, "notes_on_the_results": {"notes": ["The remaining notes are on the crystal's structure and ground state.", "The ground state's Fermi level lies about 0.2 eV below a gap of about 1.5 eV, with 2 holes between them for every 40 atoms. A functional without exact exchange, or a high symmetry, can spread out a carrier that the real crystal traps.", "The crystal comes out as a metal with its U, which suits insulators: a U favours moments, and an order of charges or orbitals that would open a gap can be missed."]}, "run_times": {"this_property": ["Our DFT code, r²SCAN+U single point with Bader charges (40 atoms, 128 k-points, spin-polarised): 61 s on 16 vCPUs (Intel Xeon)."]}}